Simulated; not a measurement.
{"formula": "Sr2CoZrO6", "space_group": "Fm-3m", "property": "electric field gradients and quadrupole couplings", "method": {"name": "r²SCAN+U (U = 2.3 eV on Co)", "program": "dft", "known_error": "In our tests on 74 crystals, none a known magnet or with a U, 83 quadrupole couplings lay typically 10% from the measured ones, but small ones can be far off, and in four salts with nearly degenerate d orbitals Fe's Mössbauer splittings were mostly 1.6 to 3 times too large."}, "notes": ["The gradients are for atoms at rest. Vzz is the tensor's principal value of largest size. A coupling is the size of eQVzz/h, for the isotope's tabulated quadrupole moment Q (Stone, IAEA, INDC(NDS)-0833, 2021).", "The gradients are those of the magnetic state, whose order, uneven filling of the orbitals or slight distortion can give a site a gradient or an asymmetry that the structure's symmetry forbids. Where it makes a site's atoms differ, the largest is given. An NQR line leaves out the hyperfine field of that order, which would split it.", "The remaining notes are on the crystal's structure and ground state.", "In our tests on oxides, the gap in r²SCAN with a U missed measured ones by 0.5 eV on average, and was about as often too wide as too narrow.", "r²SCAN+U can choose the wrong magnetic order, or give one to a crystal that really has none."], "caution": "The crystal's structure or ground state is in some doubt; see the notes after the results.", "structure": {"cell": {"a": 7.863}, "sites": [["Sr", "8c", 0.25, 0.25, 0.25], ["Co", "4a", 0, 0, 0], ["Zr", "4b", 0.5, 0.5, 0.5], ["O", "24e", 0.2381, 0, 0]], "relaxed_in": "r²SCAN+U (U = 2.3 eV on Co)", "starting_structure": "a calculated one from the Alexandria database"}, "values": {"sites": {"Sr": {"Vzz_1e21_V_per_m2": 0.42, "asymmetry": 0.0, "isotope": "87Sr", "quadrupole_coupling_size_MHz": 3.12, "highest_NQR_line_MHz": 0.52}, "Co": {"Vzz_1e21_V_per_m2": 14.3, "asymmetry": 0.01, "isotope": "59Co", "quadrupole_coupling_size_MHz": 146, "highest_NQR_line_MHz": 31.2}, "Zr": {"Vzz_1e21_V_per_m2": -0.061, "asymmetry": 0.17, "isotope": "91Zr", "quadrupole_coupling_size_MHz": 0.259, "highest_NQR_line_MHz": 0.077}, "O": {"Vzz_1e21_V_per_m2": 8.48, "asymmetry": 0.16, "Vzz_axis": "along ⟨100⟩ (along its bonds to Co and Zr)", "isotope": "17O", "quadrupole_coupling_size_MHz": 5.25, "highest_NQR_line_MHz": 1.57}}}, "ground_state": {"method": "r²SCAN+U", "program": "dft", "energy_above_hull_meV_per_atom": 33, "magnetic_order": "antiferromagnetic"}, "notes_on_the_results": {"notes": ["By Löwdin's projections, O's p orbital along the axis of Vzz holds 1.51 electrons, and the two across it 1.73 each on average. These counts move charge from anions to cations, so they compare only between sites with like neighbours, and to about 0.03 electron. In our tests such counts followed large changes of a gradient, but not always those of about 10%.", "The remaining notes are on the crystal's structure and ground state.", "The electrons with a U may settle in several states, and this is the lowest that a search found in this cell."]}, "run_times": {"this_property": ["r²SCAN+U single point with electric field gradients (20 atoms, 200 k-points, spin-polarised): 64 s on 16 vCPUs (Intel Xeon).", "r²SCAN+U single point (20 atoms, 200 k-points, spin-polarised): 95 s on 16 vCPUs (Intel Xeon).", "Together these used 42 vCPU-minutes."]}}